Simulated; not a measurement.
{"formula": "La2Pt3ZnGe4", "space_group": "P-4m2", "property": "plasma frequency and Fermi velocity", "method": {"name": "r²SCAN", "program": "The DFT code and BoltzTraP2 26.3.1", "known_error": "In our tests on 28 metals, its plasma frequencies missed the measured ones by 13% in the median and were mostly too high, most of all in the magnets Fe and FeSn, at 1.7 and 2.6 times the measured."}, "notes": ["BoltzTraP2 interpolated the bands from 660 irreducible k-points. The sums over the Fermi surface are at 300 K, without spin–orbit coupling. The plasma frequency is Drude's, unscreened. All electrons are taken to have one mean free path λ, which isn't calculated. Correlations that make electrons heavier are left out."], "values": {"plasma_frequency_eV": 4.57, "rms_fermi_velocity_1e5_m_per_s": 6.46, "resistivity_times_mean_free_path_1e-16_ohm_m2": 16.3, "lowest_plasma_frequency_eV": 2.9, "highest_plasma_frequency_eV": 5.21, "resistivity_times_mean_free_path_along_best_axis_1e-16_ohm_m2": 12.9, "resistivity_times_mean_free_path_along_worst_axis_1e-16_ohm_m2": 34.8}, "structure": {"cell": {"a": 4.364, "c": 10.231}, "sites": [["La", "2g", 0, 0.5, 0.2517], ["Pt", "1a", 0, 0, 0], ["Pt", "2g", 0, 0.5, 0.6215], ["Zn", "1b", 0.5, 0.5, 0], ["Ge", "1c", 0.5, 0.5, 0.5], ["Ge", "1d", 0, 0, 0.5], ["Ge", "2g", 0, 0.5, 0.8656]], "relaxed_in": "r²SCAN", "starting_structure": "a calculated one from the Alexandria database"}, "ground_state": {"method": "r²SCAN", "program": "dft", "energy_above_hull_meV_per_atom": 0, "magnetic_order": "none"}, "notes_on_the_results": {"notes": ["The plasma frequency is 5.21 eV in the ab plane and 2.90 along c, with a root mean square of 4.57. On their own k-mesh, these sums have 0.37 states per eV and atom at the Fermi level.", "The resistivity times λ is 12.9 × 10⁻¹⁶ Ω m² in the ab plane and 34.8 along c, with a harmonic mean of 16.3."]}, "run_times": {"this_property": ["r²SCAN single point with band energies (10 atoms, 256 k-points, bands at 50 k-points): 28 s on 4 vCPUs (AMD EPYC).", "r²SCAN single point with band energies, 6 runs (10 atoms, 256 k-points): from 13 s (bands at 115 k-points) to 33 s (bands at 320 k-points) on 16 vCPUs (AMD EPYC), summing to 2.6 min.", "BoltzTraP2, band interpolation and Boltzmann transport, 4 runs (10 atoms, 5 bands): from 3 s (115 irreducible k-points) to 7 s (660 irreducible k-points) on 4 vCPUs (AMD EPYC), summing to 20 s.", "Together these used 45 vCPU-minutes."]}}